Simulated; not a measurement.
{"formula": "C6H14Cl3N2NaO8", "space_group": "P-1", "property": "orbital make-up of the electronic states", "method": {"name": "r²SCAN+rVV10, with Löwdin's projections of the states", "program": "our DFT code", "known_error": "In our tests on 61 crystals, our DFT code and VASP agreed within 0.05 eV on a centre and 1 point on a share nine times in ten, but another choice of orbitals often changes a share by 10 to 60% of itself, and typically moves a centre by 0.1 eV, or by 0.3 for an early metal's d and 0.7 for a metal's p."}, "notes": ["Our DFT code projects the states on free atoms' orbitals, made orthogonal by Löwdin's method, and our own script averages over energy, so counts and shares are approximate.", "A shell's centre is the mean energy of the middle 80% of its filled states, over all its element's atoms, and its marks are the means around their 10% and 90% points. Its count includes its share of the bonds, so a formally empty shell has one too.", "Energies are from the valence-band top, and states are counted down to −12 eV. A shell may have gaps between its marks, so its centre is a mean and needn't be a level. Weight in a distant band can pull a mark far out, and the centre too.", "The shares of the highest filled and the lowest empty state are means over any states that are degenerate with them. Those within 0.3 eV can differ, since a flatter band nearby can outweigh that state.", "The rest of the states lies in shells that aren't named, such as most elements' outer s, or in no orbital, as between the atoms. Most metals' empty p shells aren't projected on, so their neighbours' counts and shares take in part of that weight.", "The remaining notes are on the crystal's structure and ground state.", "The gap in r²SCAN+rVV10 is typically 20 to 30% too narrow, by our tests."], "caution": "Some of these results are doubtful; see the notes after them.", "structure": {"cell": {"a": 6.44, "b": 8.383, "c": 13.56, "alpha": 78.86, "beta": 80.05, "gamma": 89.18}, "sites": [["Na", "2i", 0.2445, 0.4277, 0.0165], ["C", "2i", 0.2515, 0.5769, 0.5029], ["C", "2i", 0.2635, 0.4386, 0.457], ["C", "2i", 0.2794, 0.727, 0.4335], ["C", "2i", 0.3015, 0.4575, 0.3514], ["C", "2i", 0.3159, 0.7328, 0.33], ["C", "2i", 0.339, 0.8941, 0.2564], ["O", "2i", 0.0806, 0.5348, 0.8779], ["O", "2i", 0.142, 0.2756, 0.7789], ["O", "2i", 0.1444, 0.1552, 0.0538], ["O", "2i", 0.1757, 0.8249, 0.7344], ["O", "2i", 0.1709, 0.9554, 0.2326], ["O", "2i", 0.268, 0.8973, 0.963], ["O", "2i", 0.4227, 0.6256, 0.0726], ["O", "2i", 0.4775, 0.0484, 0.7761], ["N", "2i", 0.215, 0.5673, 0.604], ["N", "2i", 0.3283, 0.5999, 0.2881], ["H", "2i", 0.0283, 0.2037, 0.7735], ["H", "2i", 0.0586, 0.8982, 0.7287], ["H", "2i", 0.0978, 0.4458, 0.84], ["H", "2i", 0.1211, 0.6351, 0.8285], ["H", "2i", 0.1626, 0.0965, 0.1217], ["H", "2i", 0.1284, 0.8702, 0.9494], ["H", "2i", 0.2025, 0.0776, 0.0108], ["H", "2i", 0.1949, 0.4578, 0.6527], ["H", "2i", 0.2082, 0.6701, 0.6337], ["H", "2i", 0.266, 0.2072, 0.7782], ["H", "2i", 0.2964, 0.893, 0.7343], ["H", "2i", 0.3577, 0.9345, 0.8966], ["H", "2i", 0.3683, 0.7293, 0.0408], ["H", "2i", 0.389, 0.6185, 0.1468], ["Cl", "2i", 0.2295, 0.251, 0.5354], ["Cl", "2i", 0.2644, 0.9053, 0.4785], ["Cl", "2i", 0.3158, 0.2886, 0.2949]], "relaxed_in": "r²SCAN+rVV10", "starting_structure": "a measured one from the Crystallography Open Database"}, "values": {"filled_shells": {"C 2p": {"electrons_per_atom": 2.3, "centre_eV": -5.94, "lower_mark_eV": -10.5, "upper_mark_eV": -1.0}, "O 2p": {"electrons_per_atom": 5.0, "centre_eV": -4.18, "lower_mark_eV": -8.0, "upper_mark_eV": -1.8}, "N 2p": {"electrons_per_atom": 3.8, "centre_eV": -5.01, "lower_mark_eV": -9.7, "upper_mark_eV": -0.6}, "H 1s": {"electrons_per_atom": 0.4, "centre_eV": -7.51, "lower_mark_eV": -8.8, "upper_mark_eV": -4.8}, "Cl 3p": {"electrons_per_atom": 5.0, "centre_eV": -3.52, "lower_mark_eV": -6.9, "upper_mark_eV": -1.5}}, "shares_within_0.3_eV_of_the_valence_band_top_percent": {"N 2p": 46, "C 2p": 33, "Cl 3p": 18, "O 2p": 1, "the rest": 2}, "shares_within_0.3_eV_of_the_conduction_band_bottom_percent": {"C 2p": 72, "N 2p": 12, "Cl 3p": 6, "O 2p": 2, "H 1s": 1, "the rest": 7}, "shares_of_the_highest_filled_state_percent": {"N 2p": 54, "C 2p": 28, "Cl 3p": 16, "the rest": 2}, "shares_of_the_lowest_empty_state_percent": {"C 2p": 71, "N 2p": 15, "Cl 3p": 7, "the rest": 7}}, "ground_state": {"method": "r²SCAN+rVV10", "program": "our DFT code", "energy_above_hull_meV_per_atom": 167, "magnetic_order": "none"}, "notes_on_the_results": {"notes": ["What a shell has below the lowest energy that is counted, as in the 2s bands of N, O and F, is left out, so its count can be short. That limit may run through a band here, so the marks and centres of C 2p may depend on it."]}, "run_times": {"this_property": ["Our DFT code, r²SCAN+rVV10 single point with density of states (68 atoms, 36 k-points, 315-point k-mesh for the density of states): 3.0 min on 16 vCPUs (AMD EPYC)."]}}